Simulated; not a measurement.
{"film": "amorphous In–Ga–Zn oxide (In:Ga:Zn = 4:1:1)", "defect": "one H in an oxygen vacancy", "method": "Plane-wave PAW DFT in VASP 6.6.1, with the potentials In_d, Ga_d_GW, Zn, O and H, at 450 eV, in a periodic amorphous cell of about 72 metal atoms, made self-consistent at the one k-point (¼, ¼, ¼). Each run begins with a rough one in PBEsol, which in a charged cell gives a BRMIX warning, as it starts from neutral atoms. Every run is a single point at a structure that r²SCAN relaxed in our DFT code, in a cell that a learned potential had quenched. A defect's structure is a minimum from a search about one site. It needn't be the lowest there, nor its charge the stable one. The cell has one defect for about 100 O, and a uniform background cancels any charge. Its O are matched to the perfect film's by the least movement, which also names any vacant site, and a distance from the defect is from the nearest of that site and its H. r²SCAN and LAK are meta-GGAs, and HSE06 is a screened hybrid. A shift is a core electron's binding energy, as XPS sees it, less its element's mean in the perfect cell. An initial-state shift has no hole, and is that of the depth of r²SCAN's 1s level, for the metals too. A shift with the hole comes from the cost in total energy of taking an electron from one atom's O 1s, In 3d, Ga 2p or Zn 2p shell and out of the cell, while the valence electrons relax, without spin, and the atoms and the other core electrons are held. That cost less the 1s level's depth is set against its mean over eight O, or two atoms of that metal, drawn at random from the perfect cell, and the difference is added to the initial-state shift. A defect's cell is aligned with the perfect one on the levels of the half of the atoms that lie furthest from the defect. The atoms described are any hydroxyl's O, the nearest metal to any H on metal and, where electrons are trapped, the nearby metal or pair of metals whose spheres gain most s electrons in r²SCAN. Beside an H, those must also match the metals that hold the electrons in our DFT code. If that leaves no O or no metal, the most changed one is added, which is that within 4 Å whose 1s level the defect moves most, up or down. In, Ga and Zn count as bonded to O within 2.65, 2.35 and 2.5 Å, and to H within 2.45, 2.2 and 2.25, and H to O within 1.3.", "film's_making": "The film is modelled by 7 cubic, periodic and stoichiometric cells of 174 atoms, with no surface and no hydrogen of their own. A learned potential cooled each from a melt, at 10 K/ps from 1,900 to 700 K, at no pressure. 1 more of this film's cells was dropped for beginning to crystallise. r²SCAN relaxed the cells to zero pressure, though a cube keeps a shear stress of about 1 GPa, and aged them: it put a vacancy (neutral, and +2) or a proton at each O, or a hydride beside each metal atom, relaxed, undid that and relaxed again, and kept any form that was over 0.04 eV lower with no O–O or metal–metal bond. A wider search can still find lower ones. A sputtered or ALD film isn't made so, and its structure may differ.", "known_errors": "An initial-state shift can have the wrong sign beside a defect: in our first 450 or so defects, r²SCAN's hole added 0.4 to 1.0 eV at a hydroxyl, and took 0.3 to 1.0 eV from a metal with trapped electrons, 0.2 ± 0.1 from a hydride's metal and 0.1 ± 0.2 from an O beside a vacancy. Beside a charged defect that was alone, with no free carriers, the shifts would be roughly 0.2 eV higher for each positive charge and lower for each negative one, which can be 100% of them, and that isn't added. The few drawn atoms leave the zero of the shifts with a hole unsure by about 0.04 eV, or 8% of a shift of 0.5 eV. In five defects' cells, a cutoff of 600 eV or four k-points moved r²SCAN's shifts by at most 0.01 eV, or 2% of their mean size. Between gases, such shifts were within about 5% of those of PySCF with all electrons, though each metal had only two or three gases. No larger cell was tried, and no second code has repeated a film.", "lab_check": "Against hydroxyls' measured O 1s shifts in eight crystalline hydroxides and oxyhydroxides, r²SCAN's were 14% (0.16 eV) off on average, mostly too small, which passes our bar of 25%. LAK's and HSE06's were 12% off. In amorphous InGaZnO₄, ZnGa₂O₄ and ZnAl₂O₄, seven separations of O 1s from a metal's line, less the same in that metal's own oxide, were 92% (0.23 eV) off in r²SCAN, which misses that bar, though the sources themselves scatter by 0.1 to 0.3 eV. The shifts of metal–metal bonds in GaSe and InSe had the right sign and were 33% too small, but are too few for a test. No shift at a vacancy or a hydride was checked.", "series": "XPS shifts: single H atoms in oxygen vacancies in amorphous In–Ga–Zn oxide (In:Ga:Zn = 4:1:1)", "cell": {"name": "cell 5, site 165, from a later search", "atoms_with_no_defect": "In48 Ga12 Zn12 O102", "side_Å": 13.17, "film's_density_g/cm³": 6.37}, "charge": "−1", "hydrogen_is": "H on metal", "metals_about_the_vacant_site_in_the_perfect_film": "In4", "atoms_within_4_Å_of_the_defect_or_described_below,_by_their_numbers_in_this_cell,_xyz_in_Å": "the vacant site: -0.09 1.88 -0.33; H 173: 0.00 0.00 0.00; In 43: 0.86 0.33 -1.55; In 17: -1.45 1.54 0.88; In 20: -0.39 3.23 -1.60; In 30: 1.02 3.71 1.31; O 124: -0.68 -1.16 -2.39; O 88: 2.74 0.12 -0.33; O 76: -0.85 0.56 2.64; O 140: 0.03 1.50 -3.15; O 138: -0.98 3.40 1.91; O 146: 2.41 3.67 -0.22; O 116: -3.07 0.32 0.22; O 127: 1.69 1.97 2.21; O 85: -0.19 5.12 -0.35; O 153: -3.08 3.21 0.07; In 25: 3.00 0.43 1.75; O 141: 2.71 1.74 -2.59; O 84: 2.02 -0.86 -2.87; O 102: 1.12 4.28 -2.81; O 152: -1.96 3.65 -2.96; In 33: -1.74 -2.87 -1.77; O 75: 2.53 -2.75 0.70; In 40: 3.13 -1.84 -1.30; In 24: -2.04 4.99 0.89; In 32: 1.42 -2.58 2.53; In 26: 3.78 2.20 -0.91; O 169: 2.16 -0.70 3.29", "about_this_form": ["In r²SCAN this form's highest filled level lies over the conduction edge or within 0.3 eV of it, so in a larger cell the band may take its electrons.", "Its H is bonded as at charge +1, and metals nearby trap the two further electrons. Except in Ga-rich films with no In, such forms nearly always lie over their site's form at +1 in HSE06, even with the Fermi level at the conduction edge."], "atoms": [{"line": "O 1s of atom 124", "is": "the most changed O within 4 Å", "neighbours_(and_how_many_O_each_metal_has)": "In at 2.10 Å (6 O), In at 2.22 Å (6 O), In at 2.24 Å (6 O), In at 2.30 Å (5 O)", "from_the_defect_Å": 2.74, "in_the_perfect_film": "In at 2.13 Å (6 O), In at 2.27 Å (6 O), In at 2.28 Å (6 O), In at 2.35 Å (6 O)", "moved_from_there_Å": 0.22, "initial-state_shift_in_r²SCAN_eV": -0.11, "of_which_the_change_from_the_perfect_film_eV": -0.32, "shift_with_the_hole_eV": {"r²SCAN": -0.26, "LAK": -0.27, "HSE06": -0.27}}, {"line": "In 3d of atom 43", "is": "the nearest metal to an H on metal", "neighbours": "O at 2.11, 2.15, 2.25, 2.30 and 2.55 Å; H at 1.80 Å; nearest metal In at 3.15 Å", "from_the_defect_Å": 1.8, "in_the_perfect_film": "O at 2.13, 2.15, 2.15, 2.16, 2.27 and 2.35 Å; nearest metal In at 3.17 Å", "moved_from_there_Å": 0.2, "initial-state_shift_in_r²SCAN_eV": 0.26, "of_which_the_change_from_the_perfect_film_eV": 0.18, "shift_with_the_hole_eV": {"r²SCAN": -0.08, "LAK": -0.11, "HSE06": -0.11}}, {"line": "In 3d of atom 20", "is": "a metal with a share of the trapped electrons", "neighbours": "O at 2.12, 2.20, 2.28 and 2.36 Å; nearest metal In at 3.16 Å", "from_the_defect_Å": 1.87, "in_the_perfect_film": "O at 2.06, 2.11, 2.14, 2.14 and 2.26 Å; nearest metal In at 3.17 Å", "moved_from_there_Å": 0.25, "s_electrons_gained_in_r²SCAN": 0.16, "initial-state_shift_in_r²SCAN_eV": 0.15, "of_which_the_change_from_the_perfect_film_eV": -0.08, "shift_with_the_hole_eV": {"r²SCAN": -0.59, "LAK": -0.56, "HSE06": -0.65}}, {"line": "In 3d of atom 17", "is": "a metal with a share of the trapped electrons", "neighbours": "O at 2.10, 2.13, 2.18 and 2.47 Å; H at 2.29 Å; nearest metal In at 3.18 Å", "from_the_defect_Å": 1.85, "in_the_perfect_film": "O at 2.08, 2.12, 2.15, 2.17, 2.35 and 2.39 Å; nearest metal In at 3.07 Å", "moved_from_there_Å": 0.32, "s_electrons_gained_in_r²SCAN": 0.05, "initial-state_shift_in_r²SCAN_eV": 0.42, "of_which_the_change_from_the_perfect_film_eV": 0.56, "shift_with_the_hole_eV": {"r²SCAN": -0.21, "LAK": -0.23, "HSE06": -0.23}}], "other_atoms_within_4_Å": {"columns": "the atom (and its neighbours), its distance from the defect in Å, its initial-state shift in r²SCAN, and the change in that from the perfect film, in eV", "rows": ["In 30 (5 O, was 6 O) 2.70 -0.19 0.12", "O 88 (In4, was In3) 2.77 -0.09 -0.18", "O 76 (In3) 2.83 -0.64 -0.12", "O 140 (In4) 2.85 -0.03 -0.13", "O 138 (In3Zn) 2.85 -0.12 0.09", "O 146 (In3) 3.07 -0.29 -0.01", "O 116 (In4) 3.10 0.12 0.06", "O 127 (In3) 3.10 -0.49 0.06", "O 85 (In4Zn) 3.24 -0.03 -0.27", "O 153 (In4) 3.30 -0.17 -0.16", "In 25 (5 O) 3.50 -0.12 0.04", "O 141 (In4) 3.60 -0.39 -0.26", "O 84 (In4) 3.61 -0.27 -0.05", "O 102 (In4) 3.66 -0.06 -0.21", "O 152 (In2Ga) 3.68 -0.20 -0.26", "In 33 (6 O) 3.79 -0.06 -0.14", "O 75 (In4) 3.80 -0.03 0.03", "In 40 (6 O) 3.86 0.09 -0.02", "In 24 (6 O) 3.87 -0.29 -0.02", "In 32 (5 O) 3.89 0.28 0.03", "In 26 (6 O, was 5 O) 3.92 -0.09 -0.19", "O 169 (In2Ga) 4.00 0.05 0.07"]}, "initial-state_shifts_in_r²SCAN_of_the_cell's_101_O": {"mean_change_from_the_perfect_film_of_the_16_within_4_Å_eV": -0.1, "greatest_eV": {"here": 0.84, "at_the_same_sites_in_the_perfect_film": 0.86}, "number_over_+0.8_eV": {"here": 1, "at_the_same_sites_in_the_perfect_film": 1}}, "rough_addition_to_the_shifts_beside_the_defect_if_it_were_alone,_with_no_background_or_free_carriers,_as_a_point_charge_in_the_film's_calculated_static_permittivity_eV": -0.18, "mean_seconds_for_one_hole_on_16_vCPUs,_with_the_last_two_starting_from_r²SCAN's_orbitals": {"the start in PBEsol": 296, "r²SCAN": 510, "LAK": 626, "HSE06": 3190}, "run_times": ["r²SCAN ground state, with core levels and field gradients, in VASP, 2 runs (174 atoms): 583 to 821 s each on 16 vCPUs (AMD EPYC).", "single points with a core hole in r²SCAN, then LAK, then HSE06, in VASP, 4 runs (174 atoms): 3,384 to 5,150 s each on 16 vCPUs (AMD EPYC, Intel Xeon).", "LAK ground state, with core levels and field gradients, in VASP (174 atoms): 789 s on 16 vCPUs (AMD EPYC).", "HSE06 ground state, with core levels and field gradients, in VASP (174 atoms): 3,804 s on 16 vCPUs (AMD EPYC)."]}